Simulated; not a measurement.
{"formula": "K4MnF6", "space_group": "R-3c", "property": "magnetic ordering temperature, exchange couplings and magnons", "method": {"name": "r²SCAN+U (U = 1.7 eV on Mn) fit to collinear orders' energies, with a classical Monte Carlo", "program": "The DFT code and UppASD 6.0.2", "known_error": "On oxides and fluorides with a U it was mostly too low, and came within a quarter of the measured ordering temperature for 7 of 9 in our first test but only 1 of 11 in a second, where it gave 0.1 to 2 times the measured one, and it was far too high for a ferromagnetic iodide."}, "notes": ["These values belong to the calculated collinear order, which may well not be the real one, and another order would have others.", "The couplings are from the energies of collinear orders, with the relaxed crystal held. 10 runs were made, in cells of up to 44 atoms. The k-meshes have 16 to 32 points.", "The model leaves out anisotropy, which can hold a collinear order against a small gain.", "The Curie–Weiss temperature is much rougher than an ordering temperature, and can have the wrong sign where couplings compete.", "A coupling's neighbours are the number of such pairs that an atom of its first site has, on average.", "With the same couplings, quantum spins S would have mean-field and Curie–Weiss temperatures (S + 1)/S times as large as these classical ones.", "With a U the couplings and magnons may still be too strong. Classical spins order too low, which can hide that in the temperature.", "The remaining notes are on the crystal's structure and ground state.", "In our tests on five chlorides and bromides, the gap in r²SCAN with a U was up to 1.5 eV too narrow. We have tested no fluoride, whose gap may be several eV too narrow.", "r²SCAN+U can choose the wrong magnetic order, or give one to a crystal that really has none."], "caution": "Some of these results are doubtful; see the notes after them.", "structure": {"cell": {"a": 10.122, "c": 12.628}, "sites": [["K", "6a", 0, 0, 0.25], ["K", "18e", 0.3647, 0, 0.25], ["Mn", "6b", 0, 0, 0], ["F", "36f", 0.025, 0.1821, 0.4019]], "relaxed_in": "r²SCAN+U (U = 1.7 eV on Mn)", "starting_structure": "a calculated one from the Alexandria database"}, "values": {"curie_temperature_K": null, "mean_field_temperature_K": null, "curie_weiss_temperature_K": -0.26, "model_keeps_the_order": false, "magnon_bandwidth_meV": null, "mean_spins_with_what_they_induce_μB": {"Mn": 5.0}, "chief_couplings": [{"pair": "Mn–Mn", "distance_Å": 6.21, "neighbours": 6, "J_meV": -0.01}, {"pair": "Mn–Mn", "distance_Å": 6.31, "neighbours": 2, "J_meV": -0.01}, {"pair": "Mn–Mn", "distance_Å": 7.2, "neighbours": 6, "J_meV": 0.0}]}, "ground_state": {"method": "r²SCAN+U", "program": "dft", "energy_above_hull_meV_per_atom": 8, "magnetic_order": "ferromagnetic", "kind_of_order_is_decided_in_this_method": false}, "notes_on_the_results": {"notes": ["They are fitted to E = −Σ J e·e over pairs of unit vectors, so a positive J favours parallel spins. There are 3 couplings, out to 7.2 Å, which take in those of longer bonds. The fit misses the energies by 0.00 meV per spin, where those energies span 0.06 meV per spin. One of the orders lies 0.06 meV per spin below the calculated order.", "All of one atom's couplings add up to: Mn −0.07 meV.", "Cooled in UppASD, the model ends in another collinear order, 0.06 meV per spin below this order. In that state the Mn–Mn pairs at 6.21 Å that are parallel in this order have a mean cosine of −1.00, and the Mn–Mn pairs at 6.31 Å that are parallel in this order have a mean cosine of −1.00.", "In a classical Monte Carlo (UppASD) the cooled state orders at 0.17 K, against 0.23 K in mean field. Since that state isn't the collinear order that was calculated, neither of its temperatures is given as a value.", "The remaining notes are on the crystal's structure and ground state.", "The magnetic order is undecided, since the lowest states are too close to rank with confidence.", "The gap depends on the order: in r²SCAN+U and on the same k-points, another state, with opposed spins and no net moment, has a gap that is 0.13 eV wider."]}, "run_times": {"this_property": ["r²SCAN+U single point, 2 runs (22 atoms, 32 k-points, spin-polarised): 18 s each on 4 vCPUs (Intel Xeon).", "r²SCAN+U single point, 8 runs (44 atoms, 16 k-points, spin-polarised): 6 to 20 s each on 16 vCPUs, summing to 87 s.", "UppASD, classical Heisenberg Monte Carlo temperature scan with the model's ground state (2 spins and 14 couplings per cell, supercells of some thousands of spins): 21 s on 16 vCPUs (Intel Xeon).", "Together these used 31 vCPU-minutes."]}}